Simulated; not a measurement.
{"formula": "ZrFe12", "space_group": "I4/mmm", "property": "plasma frequency and Fermi velocity", "method": {"name": "r²SCAN", "program": "The DFT code and BoltzTraP2 26.3.1", "known_error": "In our tests on 28 metals, its plasma frequencies missed the measured ones by 13% in the median and were mostly too high, most of all in the magnets Fe and FeSn, at 1.7 and 2.6 times the measured."}, "notes": ["BoltzTraP2 interpolated the bands from 351 irreducible k-points. The sums over the Fermi surface are at 300 K, without spin–orbit coupling. The plasma frequency is Drude's, unscreened. All electrons are taken to have one mean free path λ, which isn't calculated. Correlations that make electrons heavier are left out.", "These are the figures of the magnetic order that is given, and can change much with that order.", "The remaining notes are on the crystal's structure and ground state.", "r²SCAN puts the magnetic metals Cr, Fe and Co too low in energy beside many of their compounds, so one that has been made can seem unstable, most of all where that element is among its competing phases.", "r²SCAN can give a metal moments that are too large, or that the real one lacks, and can choose the wrong order."], "values": {"plasma_frequency_eV": 3.82, "rms_fermi_velocity_1e5_m_per_s": 3.58, "resistivity_times_mean_free_path_1e-16_ohm_m2": 15.6, "lowest_plasma_frequency_eV": 3.69, "highest_plasma_frequency_eV": 4.06, "resistivity_times_mean_free_path_along_best_axis_1e-16_ohm_m2": 12.9, "resistivity_times_mean_free_path_along_worst_axis_1e-16_ohm_m2": 17.4, "spin_polarisation_of_current_percent": 65}, "structure": {"cell": {"a": 8.355, "c": 4.761}, "sites": [["Zr", "2a", 0, 0, 0], ["Fe", "8f", 0.25, 0.25, 0.25], ["Fe", "8i", 0.3572, 0, 0], ["Fe", "8j", 0.2837, 0.5, 0]], "relaxed_in": "r²SCAN", "starting_structure": "a guess, made by putting other elements into a known structure and scaling its cell"}, "ground_state": {"method": "r²SCAN", "program": "dft", "energy_above_hull_meV_per_atom": 51, "magnetic_order": "ferrimagnetic"}, "notes_on_the_results": {"notes": ["The plasma frequency is 3.69 eV in the ab plane and 4.06 along c, with a root mean square of 3.82.", "The resistivity times λ is 17.4 × 10⁻¹⁶ Ω m² in the ab plane and 12.9 along c, with a harmonic mean of 15.6.", "The mean plasma frequency is 3.47 eV for the majority spin and 1.59 eV for the minority spin, which add in squares. In these sums the two spins have 0.16 and 0.40 states per eV and atom, with root-mean-square velocities of 6.16 and 1.75 × 10⁵ m/s. With one relaxation time, the current's spin polarisation is 65%, in favour of the majority spin."]}, "run_times": {"this_property": ["r²SCAN single point with band energies, 8 runs (13 atoms, 648 k-points, spin-polarised): from 18 s (bands at 175 k-points) to 56 s (bands at 160 k-points) on 16 vCPUs, summing to 4.1 min.", "BoltzTraP2, band interpolation and Boltzmann transport, 3 runs (13 atoms): from 8 s (17 bands, 351 irreducible k-points) to 10 s (16 bands, 120 irreducible k-points) on 4 vCPUs (AMD EPYC), summing to 27 s.", "Together these used 68 vCPU-minutes."]}}